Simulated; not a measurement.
{"material": "amorphous In₇₈Ga₁₇Sn₅ oxide", "family": "amorphous oxide semiconductors", "design": {"base": "In", "second": "Sn", "second_percent": 5, "third": "Ga", "third_percent": 17, "fourth": null, "fourth_percent": 0}, "nominal_atomic_percent": {"Ga": 6.73, "In": 30.89, "O": 60.4, "Sn": 1.98}, "method": "One cell of this glass, which learned potentials quenched from the melt and DFT then relaxed. One cell's values scatter about the glass's. Springs kept the hot anions from pairing. So fast a quench leaves more disorder than a real glass has, and the composition may really crystallise or unmix. VASP then calculated the cells in r²SCAN+rVV10 at one k-point, without spin. A cell counts as relaxed if no force is over 0.15 eV/Å. A learned potential proposes how the ions follow a strain or a field, and directions in which it slides are pinned. That can leave one cell's modulus a fifth too high. The moduli are Voigt's averages, an upper bound. Neighbours are counted within 1.32 times the cation's usual distance to its three nearest anions, and their means are over the cations. The mean bond length averages each kind of bond's median. The formation energy is from the elements' crystals and molecules, whose runs had their own cutoff and k-meshes, with no correction. The electrons' responses are plain r²SCAN's. ε∞ is from our DFT code, by perturbation theory on a 3×3×3 mesh, with the cells as VASP had relaxed them. The ions' part of κ is VASP's, with Born charges from a finite field at one k-point. The spectrum is VASP's, of independent electrons on a 3×3×3 mesh, with the empty bands raised by HSE06's shift. Tauc's line is fitted where α is 30,000 to 200,000 per cm, and no gap is given where it ends well below the cells' lowest transitions. The index is at 633 nm, from our DFT code's ε∞, with that spectrum's dispersion.", "check_against_measurements": {"summary": "Against measurements on dense films and bulk glasses of oxides and oxynitrides, this method's mean error, and its root-mean-square error in a change, were: density 1% low and 5% (45 cases); Young's modulus 18% low and 21% (29 cases); index 1% high and 3% (34 cases); dielectric constant κ 3% low and 37% (76 cases); Tauc gap 13% low and 23% (31 cases, and 1 with no value). Over amorphous materials of all sorts, they were 1% high and 2% for 50 bond lengths, and 1% high and 13% for 53 coordination numbers. No formation energy or thermal conductivity was compared. Those cases had ε∞ from VASP's finite field at one k-point, so the index and κ with our DFT code's ε∞ haven't been compared with measurements.", "properties": {"density": {"bar": "met", "least_change_taken_as_resolved": "12%"}, "Young's modulus": {"bar": "missed, with an error in a change of 21% (23% among films), against a bar of 11% and 64% for predicting no change", "least_change_taken_as_resolved": "26%"}, "refractive index": {"bar": "missed, with an error in a change of 4.1% among films, against a bar of 3.5% and 19% for predicting no change", "least_change_taken_as_resolved": "7%"}, "dielectric constant κ": {"bar": "missed, with an error in a change of 37% (45% among films), against a bar of 15% and 90% for predicting no change", "least_change_taken_as_resolved": "57%"}, "mean bond length": {"bar": "missed, with an error in a change of 2.7% among films, against a bar of 2% and 22% for predicting no change", "least_change_taken_as_resolved": "4%"}, "mean coordination number": {"bar": "missed, with an error in a change of 13% (15% among films), against a bar of 10% and 69% for predicting no change", "least_change_taken_as_resolved": "17%"}}}, "atoms_in_the_cell": {"Ga": 7, "In": 31, "O": 61, "Sn": 2}, "density_g_per_cm3": 6.63, "youngs_modulus_gpa": 111.149, "mean_coordination": 5.45, "mean_bond_length_angstrom": 2.118, "formation_energy_ev_per_atom": -1.809, "static_dielectric_constant": 15.111, "refractive_index": 2.157, "bulk_modulus_gpa": 120.091, "shear_modulus_gpa": 41.296, "electronic_dielectric_constant": 4.381, "hse06_gap_between_levels_at_gamma_ev": 2.305, "failures": [], "structure_from_the_learned_potential": {"cubic_cell_side_angstrom": 10.981, "positions_angstrom": {"Ga": [[6.761, 1.708, 8.479], [7.157, 6.457, 7.795], [5.2, 2.209, 4.764], [6.931, 4.451, 10.298], [5.597, 8.237, 5.739], [2.391, 2.077, 3.003], [4.187, 0.023, 7.005]], "In": [[4.183, 5.041, 1.462], [3.936, 10.182, 10.824], [0.766, 8.898, 8.875], [6.677, 9.548, 8.821], [0.344, 5.873, 6.38], [4.908, 10.864, 3.199], [10.564, 10.896, 3.174], [9.644, 0.403, 8.394], [7.531, 8.879, 3.364], [8.996, 5.782, 2.195], [6.392, 5.44, 4.832], [8.967, 3.865, 7.206], [3.193, 7.374, 7.006], [4.6, 6.851, 9.977], [9.408, 8.951, 0.505], [1.69, 5.185, 9.269], [8.104, 0.646, 5.483], [0.671, 2.84, 5.397], [0.709, 7.762, 3.777], [4.213, 2.456, 10.69], [0.759, 0.06, 0.345], [9.649, 3.012, 10.935], [1.198, 10.735, 6.064], [9.641, 5.903, 9.686], [4.038, 3.756, 7.537], [8.485, 2.798, 3.115], [0.977, 4.445, 1.737], [4.302, 7.819, 2.586], [9.082, 8.51, 6.306], [3.145, 5.127, 4.734], [1.359, 7.603, 0.839]], "O": [[3.789, 9.758, 1.879], [5.523, 3.939, 0.378], [4.826, 3.814, 5.53], [0.048, 6.291, 2.271], [9.777, 1.554, 4.346], [2.716, 0.906, 10.388], [4.733, 8.843, 9.519], [10.045, 3.664, 2.007], [10.692, 9.675, 7.189], [5.615, 0.259, 8.187], [8.467, 7.779, 1.979], [4.248, 1.878, 3.165], [8.903, 9.923, 4.541], [7.915, 2.364, 1.093], [0.207, 9.167, 1.81], [1.397, 7.102, 8.064], [1.977, 9.267, 10.619], [10.396, 10.117, 9.908], [1.073, 1.136, 2.082], [9.387, 0.023, 1.343], [6.856, 10.709, 2.487], [8.366, 5.298, 0.277], [5.42, 8.891, 3.953], [4.742, 6.555, 5.773], [5.622, 3.078, 8.881], [0.216, 4.592, 10.732], [7.733, 4.754, 3.435], [10.159, 4.212, 5.555], [0.303, 1.504, 7.183], [2.079, 4.287, 6.423], [2.408, 7.118, 2.608], [4.05, 9.197, 6.42], [1.974, 6.802, 5.315], [3.707, 5.76, 8.343], [4.677, 5.601, 3.383], [1.873, 1.326, 4.739], [2.689, 3.325, 9.231], [8.103, 10.216, 7.245], [7.997, 1.024, 9.68], [5.096, 0.459, 5.356], [0.901, 9.734, 4.342], [8.863, 7.118, 8.07], [2.209, 10.53, 7.922], [6.28, 8.024, 7.475], [7.305, 7.558, 5.076], [10.685, 7.524, 10.444], [7.276, 5.003, 6.695], [3.377, 1.711, 7.272], [2.857, 3.395, 1.305], [2.692, 6.113, 10.933], [8.437, 3.813, 9.279], [8.18, 1.911, 7.193], [7.493, 9.543, 10.726], [5.163, 6.859, 0.994], [10.741, 4.905, 8.149], [0.062, 1.673, 9.883], [7.011, 2.098, 4.436], [10.231, 7.192, 5.194], [1.776, 3.812, 3.641], [5.406, 0.749, 0.186], [6.409, 5.971, 9.388]], "Sn": [[7.424, 0.448, 0.645], [1.813, 1.553, 8.63]]}}, "structure_relaxed_by_dft": {"cubic_cell_side_angstrom": 10.963, "positions_angstrom": {"Ga": [[6.757, 1.712, 8.472], [7.152, 6.443, 7.769], [5.204, 2.216, 4.754], [6.917, 4.427, 10.287], [5.58, 8.229, 5.726], [2.392, 2.085, 2.989], [4.183, 0.025, 6.993]], "In": [[4.164, 5.035, 1.464], [3.929, 10.161, 10.797], [0.758, 8.879, 8.854], [6.666, 9.532, 8.819], [0.328, 5.864, 6.373], [4.886, 10.853, 3.19], [10.549, 10.879, 3.17], [9.625, 0.407, 8.369], [7.512, 8.871, 3.357], [8.988, 5.783, 2.188], [6.383, 5.43, 4.816], [8.961, 3.849, 7.19], [3.181, 7.363, 7.008], [4.599, 6.834, 9.961], [9.387, 8.938, 0.492], [1.683, 5.172, 9.254], [8.086, 0.646, 5.468], [0.668, 2.831, 5.382], [0.718, 7.742, 3.78], [4.196, 2.447, 10.682], [0.764, 0.054, 0.342], [9.637, 2.983, 10.918], [1.207, 10.717, 6.049], [9.624, 5.887, 9.673], [4.03, 3.753, 7.527], [8.489, 2.802, 3.115], [0.979, 4.445, 1.729], [4.298, 7.806, 2.581], [9.062, 8.499, 6.292], [3.14, 5.127, 4.73], [1.359, 7.591, 0.836]], "O": [[3.771, 9.739, 1.869], [5.502, 3.932, 0.389], [4.821, 3.817, 5.527], [0.056, 6.292, 2.26], [9.785, 1.556, 4.355], [2.708, 0.898, 10.372], [4.719, 8.822, 9.486], [10.038, 3.652, 2.002], [10.677, 9.659, 7.161], [5.601, 0.259, 8.19], [8.472, 7.779, 1.981], [4.256, 1.891, 3.149], [8.891, 9.909, 4.53], [7.886, 2.379, 1.09], [0.211, 9.173, 1.786], [1.377, 7.077, 8.051], [1.984, 9.231, 10.587], [10.366, 10.098, 9.883], [1.072, 1.133, 2.077], [9.365, 0.043, 1.343], [6.839, 10.704, 2.495], [8.346, 5.305, 0.277], [5.4, 8.891, 3.947], [4.73, 6.542, 5.775], [5.6, 3.074, 8.875], [0.214, 4.572, 10.711], [7.721, 4.752, 3.419], [10.137, 4.212, 5.527], [0.297, 1.513, 7.168], [2.071, 4.279, 6.423], [2.41, 7.092, 2.607], [4.019, 9.185, 6.404], [1.969, 6.796, 5.312], [3.699, 5.751, 8.338], [4.679, 5.597, 3.377], [1.894, 1.32, 4.729], [2.68, 3.317, 9.225], [8.081, 10.197, 7.232], [7.984, 1.006, 9.675], [5.114, 0.457, 5.35], [0.906, 9.714, 4.331], [8.871, 7.101, 8.042], [2.197, 10.51, 7.922], [6.283, 8.023, 7.458], [7.296, 7.54, 5.058], [10.673, 7.506, 10.418], [7.272, 4.983, 6.673], [3.366, 1.712, 7.259], [2.845, 3.373, 1.306], [2.685, 6.085, 10.93], [8.416, 3.773, 9.268], [8.173, 1.901, 7.181], [7.459, 9.521, 10.733], [5.166, 6.856, 0.989], [10.717, 4.872, 8.136], [0.06, 1.662, 9.863], [7.018, 2.111, 4.429], [10.21, 7.183, 5.181], [1.771, 3.821, 3.643], [5.391, 0.746, 0.2], [6.403, 5.956, 9.368]], "Sn": [[7.404, 0.458, 0.659], [1.805, 1.553, 8.618]]}}, "run_times": ["r²SCAN response to a field in our DFT code, 4 runs (101 atoms): 29 to 35 s each on one H100."]}